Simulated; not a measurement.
{"formula": "ScIn3", "space_group": "Pm-3m", "property": "shifts of the vibrations at Γ with pressure", "method": {"name": "harmonic modes at Γ, from force constants by perturbation theory in r²SCAN, in cells with 2% less and more volume, with the shape and atoms relaxed", "program": "The DFT code, with our own scripts for the modes and their slopes", "known_error": "In our only test on a metal, Sb, the slope was nearly twice the measured one, while in 14 insulators without moments, half of 62 measured slopes, all under 10 cm⁻¹ per GPa, were met within 0.4."}, "notes": ["A Grüneisen parameter is −d ln ν/d ln V, and a slope is that times the frequency over the bulk modulus, both at zero pressure and 0 K.", "In our tests, two codes' Grüneisen parameters differed by up to 0.15 for lines above 170 cm⁻¹, and mostly by up to 0.4 for those from 90 to 150, and none under 90 was compared. For a line near 90 cm⁻¹ that pressure softens fast, they were −5.9 and −4.4.", "In our tests on 20 non-magnetic metals in r²SCAN, 1.5 times the k-points along each axis changed the highest line's Grüneisen parameter by 3% or less in 18, and by 10 and 14% in the other two.", "The k-points can move a metal's low modes far: in our tests a denser mesh raised one by half in one metal, and made a large imaginary one real in another."], "caution": "Some of these results are doubtful; see the notes after them.", "structure": {"cell": {"a": 4.491}, "sites": [["Sc", "1a", 0, 0, 0], ["In", "3c", 0, 0.5, 0.5]], "relaxed_in": "r²SCAN", "starting_structure": "a measured one from the Crystallography Open Database"}, "values": {"highest_mode_slope_cm-1_per_GPa": 6.1, "highest_mode_gruneisen_parameter": 2.04, "least_gruneisen_parameter_of_modes_from_50_cm-1": 1.9, "modes": [{"frequency_cm-1": 89, "symmetry": "T2u", "allowed_in": "neither Raman nor infrared", "gruneisen_parameter": 1.9, "slope_cm-1_per_GPa": 2.7, "kinetic_energy_and_motion": "In 100%"}, {"frequency_cm-1": 116, "symmetry": "T1u", "allowed_in": "infrared", "gruneisen_parameter": 1.9, "slope_cm-1_per_GPa": 3.5, "kinetic_energy_and_motion": "In 84%, Sc 16%"}, {"frequency_cm-1": 191, "symmetry": "T1u", "allowed_in": "infrared", "gruneisen_parameter": 2.04, "slope_cm-1_per_GPa": 6.1, "kinetic_energy_and_motion": "Sc 73%, In 27%"}], "bulk_modulus_GPa": 64}, "ground_state": {"method": "r²SCAN", "program": "dft", "energy_above_hull_meV_per_atom": 0, "magnetic_order": "none"}, "notes_on_the_results": {"notes": ["If it's really a metal, free electrons largely hide the infrared lines.", "A separate calculation of its harmonic spectrum, by frozen waves, found no imaginary mode at its own wavevectors."]}, "run_times": {"this_property": ["r²SCAN relaxation in a fixed cell, 2 runs (4 atoms, 2,916 k-points, 1 step): 4 to 5 s each on 16 vCPUs (AMD EPYC).", "r²SCAN relaxation in a fixed cell (4 atoms, 2,916 k-points, 1 step): 10 s on 4 vCPUs (Intel Xeon).", "r²SCAN DFPT Γ-point phonons with their ground state, 3 runs (4 atoms, 2,916 k-points): 1.8 to 2.5 min each on 16 vCPUs, summing to 6.7 min.", "Together these used 1.8 vCPU-hours."]}}